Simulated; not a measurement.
{"formula": "C28H24Co2N6O12", "space_group": "P-1", "property": "band gap and magnetic moments under pressure", "method": {"name": "r²SCAN+rVV10, from cells of slightly less and more volume with the shape and atoms relaxed, at 0 K", "program": "dft", "known_error": "In our tests of r²SCAN on nine mostly stiff crystals without moments, the gap's dE/d ln V was on average 1.0 eV from the measured one and its dE/dP 7 meV per GPa, though a soft crystal's error per GPa can be many times that, and those tests say nothing of a magnet's slopes."}, "notes": ["The remaining notes are on the crystal's structure and ground state.", "Without a U, the gap in r²SCAN+rVV10 of a compound with moments on an open d shell can be several times too narrow.", "r²SCAN+rVV10 can choose the wrong magnetic order, or give one to a crystal that really has none."], "caution": "Some of these results are doubtful; see the notes after them.", "values": {"gap_slope_with_pressure_meV_per_GPa": null, "gap_slope_with_log_volume_eV": null, "least_direct_gap_slope_with_log_volume_eV": null, "log_moment_slope_with_log_volume": null, "hydrostatic_bulk_modulus_GPa": null}, "structure": {"cell": {"a": 7.69, "b": 7.828, "c": 11.696, "alpha": 101.84, "beta": 96.76, "gamma": 98.39}, "sites": [["N", "2i", 0.0171, 0.3113, 0.1454], ["N", "2i", 0.1542, 0.3189, 0.4549], ["N", "2i", 0.3066, 0.0904, 0.9577], ["H", "2i", 0.0415, 0.1477, 0.8147], ["H", "2i", 0.0622, 0.2749, 0.5035], ["H", "2i", 0.0599, 0.9673, 0.4086], ["H", "2i", 0.2146, 0.714, 0.1201], ["H", "2i", 0.224, 0.6148, 0.904], ["H", "2i", 0.2265, 0.434, 0.5078], ["H", "2i", 0.2595, 0.234, 0.1814], ["H", "2i", 0.29, 0.0241, 0.8708], ["H", "2i", 0.4829, 0.3897, 0.9208], ["H", "2i", 0.4383, 0.1517, 0.6809], ["H", "2i", 0.5254, 0.4519, 0.8081], ["H", "2i", 0.4867, 0.3879, 0.4155], ["Co", "2i", 0.0119, 0.3941, 0.3177], ["C", "2i", 0.034, 0.1944, 0.9076], ["C", "2i", 0.108, 0.7299, 0.0559], ["C", "2i", 0.1143, 0.6735, 0.9363], ["C", "2i", 0.1566, 0.2403, 0.1122], ["C", "2i", 0.169, 0.177, 0.9933], ["C", "2i", 0.1966, 0.0118, 0.3996], ["C", "2i", 0.23, 0.6959, 0.3431], ["C", "2i", 0.2638, 0.1917, 0.4211], ["C", "2i", 0.2776, 0.8109, 0.6587], ["C", "2i", 0.3042, 0.888, 0.3638], ["C", "2i", 0.4369, 0.248, 0.4046], ["C", "2i", 0.4462, 0.0648, 0.031], ["C", "2i", 0.4567, 0.8754, 0.6324], ["C", "2i", 0.4781, 0.9439, 0.3476], ["O", "2i", 0.0688, 0.6556, 0.3614], ["O", "2i", 0.1829, 0.9153, 0.7036], ["O", "2i", 0.2256, 0.6421, 0.6353], ["O", "2i", 0.3181, 0.5787, 0.3083], ["O", "2i", 0.456, 0.4712, 0.8726], ["O", "2i", 0.5122, 0.8657, 0.8641]], "relaxed_in": "r²SCAN+rVV10", "starting_structure": "a measured one from the Crystallography Open Database"}, "ground_state": {"method": "r²SCAN+rVV10", "program": "dft", "energy_above_hull_meV_per_atom": 178, "band_gap_eV": 2.03, "magnetic_order": "antiferromagnetic", "kind_of_order_is_decided_in_this_method": false}, "notes_on_the_results": {"notes": ["Under pressure the cell's shape doesn't follow smoothly, so the numbers that follow may be far off, and don't count as results. With 2% less and more volume (steps of 0.02 in ln V), and the shape and atoms relaxed, in the same magnetic order, the pressure changes by −0.22 and −0.90 GPa, which is a bulk modulus of 17.2 GPa. Each 1% of volume changes a by 0.14%, b by −0.14% and c by 1.49%, and the angles too. The r²SCAN+rVV10 gap changes by +27 meV when squeezed and by −69 meV when stretched. Those make no single slope. The squeezed side alone gives a dE/d ln V of −1.37 eV and the stretched side −3.47, and neither counts as a result. The least direct gap changes by −7 meV when squeezed and by −72 meV when stretched. Those make no single slope. The squeezed side alone gives a dE/d ln V of 0.34 eV and the stretched side −3.58, and neither counts as a result. The integral of the spin density's size, which is 0.09 μB per atom, changes by −0.19% when squeezed and by +0.08% when stretched, so d ln m/d ln V is 0.07.", "Its elastic constants didn't settle whether the structure is mechanically stable, and these results are for it with its symmetry kept.", "The remaining notes are on the crystal's structure and ground state.", "Started from a learned potential's guess instead, DFT relaxes the crystal into another form, with space group P-1 and 9.15 Å³ per atom, which is 4 meV per atom lower.", "The magnetic order is undecided, since the lowest states are too close to rank with confidence."]}, "run_times": {"this_property": ["r²SCAN+rVV10 relaxation in a fixed cell, 11 runs (72 atoms, 72 k-points, spin-polarised): from 1.9 min (2 steps) to 34 min (20 steps) on 16 vCPUs, summing to 3.0 h.", "r²SCAN+rVV10 single point with band energies, 3 runs (72 atoms, 72 k-points, bands at 51 k-points, spin-polarised): 93 s to 4.7 min each on 16 vCPUs, summing to 10 min.", "Together these used 51 vCPU-hours."]}}